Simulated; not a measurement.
{"formula": "MgHgCd2Se4", "space_group": "I-42m", "property": "effective masses", "method": {"name": "r²SCAN+rVV10 without spin–orbit coupling or phonons, as the bare bands' conductivity masses, averaged over each edge's carriers at 300 K", "program": "The DFT code and BoltzTraP2 26.3.1", "known_error": "In our tests against HSE06 with spin–orbit coupling, r²SCAN's mean masses were 8% off for the electrons of 12 semiconductors and 13% off for the holes of nine, which were mostly too light."}, "notes": ["A carrier's mass is the harmonic mean over directions.", "The distance to the next band is the least at one k-point, among the states within 0.1 eV of the edge.", "Spin–orbit coupling on its heavy atoms can change the masses markedly.", "The remaining notes are on the crystal's structure and ground state.", "Without spin–orbit coupling, a narrow gap in r²SCAN+rVV10 of a compound of Sb, Te, Hg or Tl can be too wide as well as too narrow.", "With spin–orbit coupling a gap in r²SCAN+rVV10 is usually too narrow, so it needn't be nearer the real one than the gap without."], "values": {"electron_mass_mₑ": 0.12, "electron_masses_by_direction_mₑ": {"in the ab plane": 0.12, "along c": 0.13}, "electron_density_of_states_mass_mₑ": 0.12, "effective_density_of_conduction_states_at_300_K_per_cm3": 1e+18, "conduction_bottom_at": "Γ", "distance_to_the_next_conduction_band_eV": 2.31, "hole_mass_mₑ": 0.86, "hole_masses_by_direction_mₑ": {"in the ab plane": 0.86, "along c": 0.85}, "hole_density_of_states_mass_mₑ": 1.9, "effective_density_of_valence_states_at_300_K_per_cm3": 6.5e+19, "valence_top_at": "Γ", "distance_to_the_next_valence_band_eV": 0.0}, "structure": {"cell": {"a": 6.058, "c": 12.169}, "sites": [["Mg", "2a", 0, 0, 0], ["Hg", "2b", 0, 0, 0.5], ["Cd", "4d", 0, 0.5, 0.25], ["Se", "8i", 0.2423, 0.2423, 0.1232]], "relaxed_in": "r²SCAN+rVV10", "starting_structure": "a calculated one from the Alexandria database"}, "ground_state": {"method": "r²SCAN+rVV10", "program": "dft", "energy_above_hull_meV_per_atom": 18, "magnetic_order": "none"}, "run_times": {"this_property": ["r²SCAN+rVV10 single point with band energies (8 atoms, 75 k-points, bands at 30 k-points): 21 s on 4 vCPUs (AMD EPYC).", "r²SCAN+rVV10 single point with band energies, 5 runs (8 atoms, 75 k-points): from 12 s (bands at 147 k-points) to 31 s (bands at 320 k-points) on 16 vCPUs, summing to 1.9 min.", "BoltzTraP2, band interpolation and Boltzmann transport (8 atoms, 4 bands, 663 irreducible k-points): 14 s on 4 vCPUs (AMD EPYC).", "Together these used 33 vCPU-minutes."]}}